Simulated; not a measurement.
{"formula": "Ba2MgSn7", "space_group": "P-4m2", "property": "optical response and colour of a metal", "method": {"name": "r²SCAN", "program": "dft", "known_error": "In our tests on 21 metals, its reflectance near 633 nm missed the measured one by 4 percentage points in the median, but by 19 to 28 in copper, TiN and AuAl₂, and in an earlier test by 38 in VN."}, "notes": ["The spectrum is that of independent particles, without local fields or spin–orbit coupling. The free electrons' damping isn't calculated, but taken as 0.1 eV. The transitions between bands are smeared by 0.1 eV, and their lifetimes, which would smooth peaks and dips, are left out.", "A reflectance is a flat surface's at normal incidence, and the colour is that of its mirror reflection in daylight. They and ε are means over polarisations. The film is free-standing and has that mean ε, and the sunlight is AM1.5G. The sphere is far smaller than the wavelength, and a value for a range is a mean over photon energy. The dip is the lowest clear local minimum from 390 to 750 nm, and its place is only rough.", "The lowest plasmon is taken as the first energy at which ε₁ rises through zero with an ε₂ under 2, or under 5 if that zero is sharp. The strongest peak of energy loss can lie far higher. Over 8 eV ε₁ often grazes zero, so the plasmon can be many eV wide, and another zero could have counted. Its energy hasn't been tested against measurement.", "The remaining notes are on the crystal's structure and ground state.", "r²SCAN puts grey tin, the reference for Sn, about 0.1 eV per atom too far below white tin, the metal (against the real difference in Mehl et al., arXiv:2010.07168). So a metal's formation energy can be about 0.1 eV too high for each Sn atom, as our fit to measured intermetallics also finds, with a wide scatter. That changes its energy above the hull only where elemental Sn is a competing phase."], "structure": {"cell": {"a": 5.274, "c": 11.747}, "sites": [["Ba", "2g", 0, 0.5, 0.2536], ["Mg", "1a", 0, 0, 0], ["Sn", "1b", 0.5, 0.5, 0], ["Sn", "1c", 0.5, 0.5, 0.5], ["Sn", "1d", 0, 0, 0.5], ["Sn", "2g", 0, 0.5, 0.6202], ["Sn", "2g", 0, 0.5, 0.8767]], "relaxed_in": "r²SCAN", "starting_structure": "a calculated one from the Alexandria database"}, "values": {"unscreened_plasma_energy_of_free_electrons_eV": 3.63, "least_unscreened_plasma_energy_over_polarisations_eV": 2.25, "polarisation_of_plasmon_and_onset": "across c", "lowest_plasmon_eV": 11.16, "interband_onset_eV": null, "reflectance_percent": {"450 nm": 60, "550 nm": 62, "633 nm": 61, "650 nm": 61}, "permittivity_at_633_nm": {"ε1": 0.75, "ε2": 26}, "dip_in_reflectance": {"wavelength_nm": 420, "reflectance_percent": 59}, "interband_ε2": {"0.5 eV": 53, "0.75 eV": 38, "1 eV": 40, "1.25 eV": 32, "1.5 eV": 28, "2 eV": 26, "3 eV": 15, "5 eV": 4.9}, "colour_CIELAB": {"L*": 83, "a*": -1, "b*": 1, "C*": 2}, "sunlight_absorbed_by_an_opaque_piece_percent": 38, "daylight_through_a_10_nm_film_percent": 17, "width_of_hyperbolic_range_eV": 0.0, "absorption_of_a_small_sphere_in_water_um2_per_um3": {"400 to 700 nm": 13, "700 to 1350 nm": 3.8}, "mean_interband_ε2_from_800_to_2500_nm": 37}, "ground_state": {"method": "r²SCAN", "program": "dft", "energy_above_hull_meV_per_atom": 104, "magnetic_order": "none"}, "notes_on_the_results": {"notes": ["The free electrons' plasma energy is 3.63 eV (4.2 across c and 2.3 along c). The plasmon is given for light polarised across c, where the crystal conducts best. With the transitions between bands, the lowest plasmon lies at 11.16 eV, where that polarisation's ε₁ rises through zero and ε₂, with the free electrons' part, is 0.29.", "For light polarised across c, the ε₂ of the transitions between bands is already over 1 at 0.3 eV, the lowest energy that is looked at, so no onset is given. A clear window, in which it stays under 1 just above the plasmon, is looked for only where the plasmon lies under 5 eV.", "At 633 nm, by axis, ε is −7.2 + 22i across c and 17 + 34i along c. Depending on the polarisation, it reflects 62% across c and 58% along c, a contrast of 4 points.", "The absorption of a small sphere of it in water has no strong, clear peak between 0.5 and 5 eV, but rises to 94 μm² per μm³ by 5 eV. The sphere's plasmon needs ε₁ near −3.5 and a small ε₂.", "From 0.40 eV to 2.20 eV, ε₁ is negative for one polarisation and positive for another. But to count as hyperbolic it has to be larger in size than ε₂ in both, and no such range is 0.05 eV wide. Within that stretch it comes nearest at 0.68 eV, where ε is −22 + 60i across c and 12 + 22i along c."]}, "run_times": {"this_property": ["r²SCAN single point with independent-particle optics (10 atoms, 192 k-points, 48-point k-mesh for the optics, 165 bands, k·p interpolation between the k-points): 2.0 min on 4 vCPUs (AMD EPYC)."]}}